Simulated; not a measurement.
{"reaction": "[Sn(H₂O)₅]²⁺ + HPO₄²⁻ ⇌ [Sn(HPO₄)(H₂O)₃] + 2 H₂O", "what": "Binding of HPO₄²⁻, to give Sn(II) with 1 × phosphate, at a net charge of 0", "ligand": {"name": "phosphate", "as_a_neutral_molecule": "H₃PO₄", "SMILES_without_its_movable_protons,_and_with_its_donors_numbered": "[O-:1]P([O-:2])([O-:3])=[O:4]"}, "about": "An equilibrium in water at 25 °C and infinite dilution, of the sort that decides what wet etches, cleans and polishes dissolve and keep in solution. A complex here has one central atom, and is given in its lowest form found, with whatever number of bound waters that has. Ions and ligands are crossed to fill series, so many of these species would really precipitate, polymerise or react further, or form too slowly to be seen, and none of that is considered.", "series": ["Binding of HPO₄²⁻, to give M(II) with 1 × phosphate, at a net charge of 0", "Binding of L, with a charge of −2, to give Sn(II) with 1 × L, at a net charge of 0", "Binding of HPO₄²⁻, to give Sn(II) with n × phosphate, at a net charge of +2 − 2n"], "method": {"solvent": "There are two models of the water, both inside a continuum. The fuller one gives each solute 12 explicit outer waters, beyond any that are bound to its centre. The other has no outer waters. The continuum has no hydrogen bonds, and hydrates small or highly charged ions too weakly, so without outer waters a reaction that neutralises charge is often too favourable by many powers of ten.", "structures": "The learned potential OrbMol-v2, with a cheap continuum and corrections from DFT, searched the number of bound waters, the donors, the protons' places, the shape and the conformation. The lowest forms were then relaxed in B3LYP-D4 by PySCF, in C-PCM water with SMD's radii, with def2-SVP on H to F, def2-TZVP on heavier atoms (less the main groups' f functions), and diffuse functions on N, chalcogens and halogens. They were ranked by their free energy in ωB97M-V, the main method, less 8 kJ/mol for each bound water, which is our estimate of its gain from outer waters. The lowest was given outer waters, as were any close second and any likely form with one or two more bound waters, which may last only among outer ones. The lowest of those was then taken, by that method and the potential's vibrations, or by DFT's own where those were in doubt. It's used in every method. The model with no outer waters uses the form from which that cluster was begun, which needn't be its own lowest. Except under its clusters, a species is described below as it is with no outer waters.", "outer_waters": "The learned potential searched about 250 arrangements of the outer waters on that form, and B3LYP-D4 relaxed the whole of the likeliest cluster in which the solute keeps its protons and ligands. Its vibrations are from one-sided differences of DFT's forces, less the potential's estimate of their anharmonic error. A solute X has the chemical potential of X(H₂O)₁₂, less that of (H₂O)₁₂ at a twelfth of the liquid's concentration. One minimum so stands for the liquid's many arrangements. Bound waters may come off as it relaxes, which leaves more than 12 outer ones, and those further ones are subtracted at water's own chemical potential. The solute's conformation isn't searched again among the waters, so it may keep an inner hydrogen bond that they would really open. A free ligand, or an ion with only water's ligands, usually has the mean of two or three independent searches. Any CCSD(T) value with outer waters is ωB97M-V's, plus what CCSD(T) changes in the reaction without them, in which each proton is for this counted as H₃O⁺ less H₂O. There is none if a species has another form among the waters.", "free_energies": "All methods share the terms for nuclear motion: a rigid rotor with B3LYP-D4's unscaled harmonic vibrations, from differences of its forces, with Grimme's free-rotor entropy for modes under about 100 cm⁻¹. Small imaginary wavenumbers, which waters' nearly free turns often give, count as real. The terms include the spin's multiplicity and the symmetry number, which for a complex and its clusters is that of its donors on the nearest ideal polyhedron, halved if it's chiral and its ligand isn't. A linear complex has the whole molecule's, if that is larger. Other forms, conformers and orbital degeneracy aren't counted. Solutes are at 1 mol/L, and water is the pure liquid.", "further_searches": "The outer waters of [Sn(H₂O)₅]²⁺ were searched three more times than usual, since its first result was in doubt, and it has the mean of the clusters that are given below.", "energies": "Final energies are single points by PySCF, in the def2-TZVPD basis with density fitting, in SMD's continuum of water at 25 °C, with SMD18's radii for Br and I and at least 2 Å for each metal. Elements past Kr have def2's scalar-relativistic core potentials, and there is no other relativity, no spin–orbit coupling and no counterpoise correction. The second continuum is C-PCM, with 1.2 times the van der Waals radii (1.32 Å for H, and at least 2.4 Å for metals) and no surface tensions. The values in a vacuum are on the same structures. There most ions with two or more negative charges don't bind their last electrons, which only the basis holds in. CCSD(T) is a composite estimate of its basis limit in a vacuum, with ωB97M-V's solvation energy added: Hartree–Fock in quadruple zeta, MP2's correlation extrapolated from triple and quadruple zeta (both by PySCF), and Psi4's DLPNO-CCSD(T) less its local MP2 in triple zeta, with its normal cut-offs, but for a tight one on pairs and looser ones on triples. The bases are jun-cc-pV(n+d)Z for H, B to F and Al to Cl, cc-pwCVnZ for the d block, and aug-cc-pwCVnZ less its highest diffuse shell for the heavier p block, with core potentials from Cu on. The d block's outer cores and the heavier p block's d shells are correlated, and other cores are frozen. On 14 small reactions of ours, the local approximation was 0.014 eV (0.6% of their mean size) from canonical CCSD(T) on average, and at most 0.04 eV (3%), and bound every complex a little too weakly.", "water": "With outer waters, a water molecule's chemical potential is the step from (H₂O)₁₂ to (H₂O)₁₃, by the means of about 16 searches of each. Without them, it's that of one molecule in the continuum, at 55.34 mol/L.", "properties": "Charges, spins and Wiberg's bond orders are of ωB97M-V's orbitals in SMD, in intrinsic atomic orbitals that are built on the free atoms' Hartree–Fock orbitals. The frontier levels are that calculation's too, where the lowest empty one is often a diffuse state, and the dipole is about the centre of mass.", "tests": "Of 464 species that were searched again with twice the starts, 13 came out over 14 kJ/mol lower with outer waters, which is 2.5 powers of ten in a constant, and 13 as much higher. The largest fall was 25 kJ/mol. Of 925 searches of outer waters on ions that had several, 1 ended over 25 kJ/mol above their middle one, or the lower of two. Such a stray is left out, but wouldn't be noticed in a complex with a ligand, which nearly always has only one. In 189 reactions with no outer waters, ωB97M-V/def2-QZVPPD was 2.9 kJ/mol from the main method on average (4.2% of their free energies' mean size). In 189 reactions with no outer waters, ωB97M-V by Psi4 was 0.9 kJ/mol from the main method on average (1.3% of their free energies' mean size).", "runs": "The runs below include those on rival forms, whose warnings needn't apply to the forms that are used."}, "results": [{"model": "with 12 outer waters", "equation": "[Sn(H₂O)₅]²⁺ + HPO₄²⁻ ⇌ [Sn(HPO₄)(H₂O)₃] + 2 H₂O", "known_error": "Against 553 binding constants that were measured, or follow from measured constants, ωB97M-V's values with 12 outer waters were 2.5 powers of ten off on average (50% of their mean size), with a mean error of +1.8. The other methods' average misses were: PBE0-D3(BJ) 3.3, r²SCAN-D4 2.9, CCSD(T) 2.5 (on 131). Between like-charged cases that differ only in the ion or the ligand, the 2741 changes were off by 67% of their measured mean size, and 92% of the 1754 of a power of ten or more had the right sign. Within one oxidation state, the 2708 changes were off by 67% of their measured mean size, and 92% of the 1736 of a power of ten or more had the right sign. The check of ωB97M-V, whose marks were 2 powers of ten, 50% and 85%, was missed. For the 270 with a ligand that we class, like this one, as binding by one donor, the mean error was +0.3, with a standard deviation of 1.9. For the 77 with this case's charges, the mean error was +2.1, with a standard deviation of 2.1. For the 15 with this ion, the mean error was +0.1, with a standard deviation of 3.9. For the 30 with this ligand, the mean error was −0.5, with a standard deviation of 2.0.", "scatter": "Independent searches of one solute's outer waters scatter by about 6 kJ/mol, which here is a standard deviation of about 1.3 in the value.", "log₁₀ K of binding": {"ωB97M-V": 6.2, "PBE0-D3(BJ)": 8.7, "r²SCAN-D4": 6.8, "CCSD(T)": 8.2}, "agreement": "The 4 methods agree in sign, and span 2.5, or 40% of ωB97M-V's value. They share the structures and the model of the water, whose errors aren't in that spread."}, {"model": "with no outer waters", "equation": "[Sn(H₂O)₅]²⁺ + HPO₄²⁻ ⇌ [Sn(HPO₄)(H₂O)₃] + 2 H₂O", "known_error": "Against 553 binding constants that were measured, or follow from measured constants, ωB97M-V's values with no outer waters were 9.3 powers of ten off on average (185% of their mean size), with a mean error of +9.3. The other methods' average misses were: PBE0-D3(BJ) 10.0, r²SCAN-D4 10.1, LC-ωPBE-D3(BJ) 10.4, CCSD(T) 9.1 (on 188). Between like-charged cases that differ only in the ion or the ligand, the 2741 changes were off by 121% of their measured mean size, and 93% of the 1754 of a power of ten or more had the right sign. Within one oxidation state, the 2708 changes were off by 120% of their measured mean size, and 93% of the 1736 of a power of ten or more had the right sign. The check of ωB97M-V, whose marks were 2 powers of ten, 50% and 85%, was missed. For the 270 with a ligand that we class, like this one, as binding by one donor, the mean error was +6.9, with a standard deviation of 5.1. For the 77 with this case's charges, the mean error was +10.2, with a standard deviation of 3.4. For the 15 with this ion, the mean error was +10.8, with a standard deviation of 7.8. For the 30 with this ligand, the mean error was +6.5, with a standard deviation of 3.8.", "log₁₀ K of binding": {"ωB97M-V": 20.6, "PBE0-D3(BJ)": 21.8, "r²SCAN-D4": 21.8, "LC-ωPBE-D3(BJ)": 22.0, "CCSD(T)": 22.7}, "agreement": "The 5 methods agree in sign, and span 2.1, or 10% of ωB97M-V's value. They share the structures and the model of the water, whose errors aren't in that spread.", "in_another_continuum": {"ωB97M-V in C-PCM": 31.8}}], "free_energy's_parts_kJ_per_mol": {"ωB97M-V energy in a vacuum": -1808.2, "ωB97M-V SMD solvation": 1686.8, "B3LYP-D4 nuclear motion, with spin and symmetry": 3.5, "total with no outer waters": -117.8, "ωB97M-V change to the model with outer waters": 82.5, "total with 12 outer waters": -35.3}, "species": [{"species": "[Sn(H₂O)₅]²⁺", "spin": "singlet", "coordination_number": 5, "shape": "irregular, and nearest to square pyramidal", "bonds_to_the_centre": [{"donor": "H₂O", "B3LYP-D4_lengths_Å": [2.319, 2.481, 2.482, 2.491, 2.507], "ωB97M-V_bond_orders": [0.33, 0.26, 0.25, 0.25, 0.25]}], "ωB97M-V_charges_e": {"Sn": 1.26, "H₂O, on average": 0.15}, "most_positive_proton": {"on": "O", "ωB97M-V_charge_e": 0.44, "B3LYP-D4_bond_length_Å": 0.973}, "ωB97M-V_levels_eV": {"highest filled": -10.221, "lowest empty": 0.489}, "ωB97M-V_dipole_D": 5.11, "ωB97M-V_SMD_solvation_energy_kJ_per_mol": -917.5, "CCSD_T1_diagnostic": 0.0118, "B3LYP-D4_zero_point_energy_kJ_per_mol": 315.7, "symmetry_number": 4, "searched": {"relaxations by the learned potential": 264, "constitutions ranked by DFT": 10, "forms that DFT began to relax": 6}, "other_forms": [{"form": "[Sn(H₂O)₆]²⁺", "spin": "singlet", "shape": "pentagonal pyramidal", "donors": {"H₂O": 6}, "free_energy_above_it_with_no_outer_waters_kJ_per_mol": {"ωB97M-V": 6.6, "PBE0-D3(BJ)": 8.4, "r²SCAN-D4": 5.4, "LC-ωPBE-D3(BJ)": 10.0}}, {"form": "[Sn(H₂O)₄]²⁺", "spin": "singlet", "shape": "seesaw", "donors": {"H₂O": 4}, "free_energy_above_it_with_no_outer_waters_kJ_per_mol": {"ωB97M-V": 3.4, "PBE0-D3(BJ)": 4.0, "r²SCAN-D4": 6.8, "LC-ωPBE-D3(BJ)": -0.4}}], "forms_compared_with_outer_waters": {"about": "Each is from its own search, and as DFT left it. Their free energies are by ωB97M-V and the learned potential's vibrations, and are unsure by about 10 kJ/mol. ", "forms": [{"form": "[Sn(H₂O)₅]²⁺", "spin": "singlet", "shape": "square pyramidal", "donors": {"H₂O": 5}, "free_energy_kJ_per_mol": 0}, {"form": "[Sn(H₂O)₆]²⁺", "spin": "singlet", "shape": "pentagonal pyramidal", "donors": {"H₂O": 6}}]}, "its_clusters_with_outer_waters": [{"hydrogen_bonds_given_to_the_outer_waters": 8, "hydrogen_bonds_taken_from_them": 2, "ωB97M-V_charge_on_them_e": 0.56, "B3LYP-D4_bonds_to_the_centre_Å": {"H₂O": [2.218, 2.295, 2.387, 2.653, 2.821]}, "ωB97M-V_chemical_potential_less_that_with_no_outer_waters_kJ_per_mol": -32.2}, {"hydrogen_bonds_given_to_the_outer_waters": 9, "hydrogen_bonds_taken_from_them": 3, "ωB97M-V_charge_on_them_e": 0.55, "B3LYP-D4_bonds_to_the_centre_Å": {"H₂O": [2.281, 2.332, 2.442, 2.587, 2.758]}, "ωB97M-V_chemical_potential_less_that_with_no_outer_waters_kJ_per_mol": -6.0}, {"hydrogen_bonds_given_to_the_outer_waters": 9, "hydrogen_bonds_taken_from_them": 2, "ωB97M-V_charge_on_them_e": 0.58, "B3LYP-D4_bonds_to_the_centre_Å": {"H₂O": [2.224, 2.322, 2.39, 2.698, 2.752]}, "ωB97M-V_chemical_potential_less_that_with_no_outer_waters_kJ_per_mol": -17.1}, {"hydrogen_bonds_given_to_the_outer_waters": 10, "hydrogen_bonds_taken_from_them": 2, "ωB97M-V_charge_on_them_e": 0.6, "B3LYP-D4_bonds_to_the_centre_Å": {"H₂O": [2.259, 2.321, 2.441, 2.565, 2.777]}, "ωB97M-V_chemical_potential_less_that_with_no_outer_waters_kJ_per_mol": -20.9}, {"hydrogen_bonds_given_to_the_outer_waters": 10, "hydrogen_bonds_taken_from_them": 2, "ωB97M-V_charge_on_them_e": 0.63, "B3LYP-D4_bonds_to_the_centre_Å": {"H₂O": [2.229, 2.364, 2.514, 2.525, 2.742]}, "ωB97M-V_chemical_potential_less_that_with_no_outer_waters_kJ_per_mol": -21.6}]}, {"species": "HPO₄²⁻", "spin": "singlet", "the_ligands'_movable_protons_are_on": {"phosphoryl O": 1}, "most_positive_proton": {"on": "O", "ωB97M-V_charge_e": 0.405, "B3LYP-D4_bond_length_Å": 0.97}, "ωB97M-V_most_negative_donor's_charge_e": -1.22, "ωB97M-V_levels_eV": {"highest filled": -8.876, "lowest empty": 1.12}, "ωB97M-V_dipole_D": 5.08, "ωB97M-V_SMD_solvation_energy_kJ_per_mol": -1017.7, "CCSD_T1_diagnostic": 0.0162, "B3LYP-D4_zero_point_energy_kJ_per_mol": 65.9, "symmetry_number": 1, "searched": {"relaxations by the learned potential": 176, "constitutions ranked by DFT": 1, "forms that DFT began to relax": 3}, "its_clusters_with_outer_waters": [{"hydrogen_bonds_given_to_the_outer_waters": 1, "hydrogen_bonds_taken_from_them": 10, "ωB97M-V_charge_on_them_e": -0.66, "ωB97M-V_chemical_potential_less_that_with_no_outer_waters_kJ_per_mol": -61.8}, {"hydrogen_bonds_given_to_the_outer_waters": 1, "hydrogen_bonds_taken_from_them": 8, "ωB97M-V_charge_on_them_e": -0.56, "ωB97M-V_chemical_potential_less_that_with_no_outer_waters_kJ_per_mol": -60.8}, {"hydrogen_bonds_given_to_the_outer_waters": 1, "hydrogen_bonds_taken_from_them": 10, "ωB97M-V_charge_on_them_e": -0.68, "ωB97M-V_chemical_potential_less_that_with_no_outer_waters_kJ_per_mol": -68.3}]}, {"species": "[Sn(HPO₄)(H₂O)₃]", "spin": "singlet", "coordination_number": 4, "shape": "distorted seesaw", "opposite_each_other": ["H₂O and H₂O"], "bonds_to_the_centre": [{"donor": "phosphoryl O of HPO₄", "B3LYP-D4_lengths_Å": [2.127], "ωB97M-V_bond_orders": [0.53]}, {"donor": "H₂O", "B3LYP-D4_lengths_Å": [2.307, 2.492, 2.505], "ωB97M-V_bond_orders": [0.36, 0.26, 0.23]}], "ωB97M-V_charges_e": {"Sn": 1.19, "HPO₄": -1.45, "H₂O, on average": 0.09}, "the_ligands'_movable_protons_are_on": {"phosphoryl O": 1}, "most_positive_proton": {"on": "O", "ωB97M-V_charge_e": 0.428, "B3LYP-D4_bond_length_Å": 0.972}, "ωB97M-V_levels_eV": {"highest filled": -9.964, "lowest empty": 0.666}, "ωB97M-V_dipole_D": 15.02, "ωB97M-V_SMD_solvation_energy_kJ_per_mol": -186.8, "CCSD_T1_diagnostic": 0.0142, "B3LYP-D4_zero_point_energy_kJ_per_mol": 263.6, "symmetry_number": 1, "searched": {"relaxations by the learned potential": 660, "constitutions ranked by DFT": 69, "forms that DFT began to relax": 12}, "other_forms": [{"form": "[Sn(H₂PO₄)(OH)(H₂O)₂]", "spin": "singlet", "shape": "seesaw", "donors": {"phosphoryl O of H₂PO₄": 1, "H₂O": 2, "OH": 1}, "the_ligands'_movable_protons_are_on": {"phosphoryl O": 2}, "free_energy_above_it_with_no_outer_waters_kJ_per_mol": {"ωB97M-V": -2.5, "PBE0-D3(BJ)": -2.4, "r²SCAN-D4": -2.1, "LC-ωPBE-D3(BJ)": -3.0}}, {"form": "[Sn(HPO₄)(H₂O)₂]", "spin": "singlet", "shape": "trigonal pyramidal", "donors": {"phosphoryl O of HPO₄": 1, "H₂O": 2}, "the_ligands'_movable_protons_are_on": {"phosphoryl O": 1}, "free_energy_above_it_with_no_outer_waters_kJ_per_mol": {"ωB97M-V": 6.6, "PBE0-D3(BJ)": 5.1, "r²SCAN-D4": 8.9, "LC-ωPBE-D3(BJ)": 3.7}}], "B3LYP-D4_harmonic_wavenumbers_cm⁻¹": "40 79 85 124 135 150 158 161 179 198 204 243 270 290 368 401 403 407 442 478 514 522 534 570 689 813 895 912 998 1025 1063 1129 1572 1589 1590 2788 3163 3739 3762 3772 3792 3819", "B3LYP-D4_atoms_Å": "Sn 0.000 0.000 0.000; O -0.892 1.931 -0.021; P -2.355 2.293 -0.455; O -2.521 2.139 -1.948; O -3.335 1.512 0.405; O -2.515 3.872 -0.159; O -2.106 -0.767 0.548; O -1.051 -0.086 -2.258; O -0.124 0.549 2.441; H -2.504 4.095 0.786; H -2.467 -1.398 -0.098; H -2.725 0.044 0.540; H -1.615 0.738 -2.331; H -0.382 -0.017 -2.959; H -0.985 0.929 2.688; H -0.011 -0.223 3.021", "forms_compared_with_outer_waters": {"about": "Each is from its own search, and as DFT left it. Their free energies are by ωB97M-V and the learned potential's vibrations, and are unsure by about 10 kJ/mol. ", "forms": [{"form": "[Sn(HPO₄)(H₂O)₃]", "spin": "singlet", "shape": "seesaw", "donors": {"phosphoryl O of HPO₄": 1, "H₂O": 3}, "the_ligands'_movable_protons_are_on": {"phosphoryl O": 1}, "free_energy_kJ_per_mol": 0}, {"form": "[Sn(H₂PO₄)(OH)(H₂O)₃]", "spin": "singlet", "shape": "square pyramidal", "donors": {"phosphoryl O of H₂PO₄": 1, "H₂O": 3, "OH": 1}, "the_ligands'_movable_protons_are_on": {"phosphoryl O": 2}, "free_energy_kJ_per_mol": 12}, {"form": "[Sn(H₂PO₄)(OH)(H₂O)₂]", "spin": "singlet", "shape": "seesaw", "donors": {"phosphoryl O of H₂PO₄": 1, "H₂O": 2, "OH": 1}, "the_ligands'_movable_protons_are_on": {"phosphoryl O": 2}, "free_energy_kJ_per_mol": 14}]}, "its_clusters_with_outer_waters": [{"hydrogen_bonds_given_to_the_outer_waters": 5, "hydrogen_bonds_taken_from_them": 6, "ωB97M-V_charge_on_them_e": 0.05, "B3LYP-D4_bonds_to_the_centre_Å": {"phosphoryl O of HPO₄": [2.153], "H₂O": [2.308, 2.415, 2.666]}, "ωB97M-V_chemical_potential_less_that_with_no_outer_waters_kJ_per_mol": -18.8}], "the_first_cluster's_B3LYP-D4_atoms_Å": "Sn 0.000 0.000 0.000; O -1.248 1.739 0.236; P -2.801 1.881 0.063; O -3.180 1.795 -1.398; O -3.472 0.829 0.958; O -3.183 3.333 0.572; O -1.869 -1.235 0.560; O -1.369 -0.082 -2.286; O 0.112 0.169 2.407; H -3.079 3.476 1.574; H -2.198 -1.728 -0.260; H -2.586 -0.572 0.794; H -2.086 0.579 -2.114; H -1.813 -0.956 -2.245; H -0.756 0.430 2.822; H 0.375 -0.708 2.808; O -2.284 0.945 3.377; H -2.820 0.827 2.548; H -2.700 0.385 4.050; O 0.494 3.755 1.029; H -0.183 3.108 0.728; H 1.129 3.208 1.547; O -1.191 -3.513 1.937; H -1.534 -2.665 1.567; H -1.895 -3.847 2.513; O -5.277 -2.626 -1.308; H -5.579 -3.346 -0.734; H -5.472 -1.790 -0.803; O -5.751 1.539 -2.159; H -4.791 1.663 -1.932; H -5.752 1.123 -3.034; O -2.879 3.673 3.140; H -2.618 2.764 3.407; H -2.056 4.221 3.201; O 0.833 -2.245 3.314; H 0.128 -2.804 2.906; H 0.739 -2.371 4.271; O -5.784 -0.281 -0.042; H -4.963 0.083 0.370; H -5.926 0.318 -0.811; O -2.581 -2.540 -1.598; H -3.565 -2.650 -1.527; H -2.176 -3.407 -1.354; O -0.634 5.214 3.022; H -0.029 5.152 3.777; H -0.189 4.709 2.290; O 2.101 2.081 2.565; H 2.197 2.418 3.469; H 1.412 1.378 2.624; O -1.371 -4.790 -0.560; H -1.233 -4.423 0.344; H -0.480 -4.970 -0.898"}], "run_times": ["a search by a learned potential (OrbMol-v2, with a cheap continuum), with single points by B3LYP-D4 in C-PCM water in PySCF, 3 runs (3 to 19 atoms): 18 to 232 s each on 8 vCPUs (AMD EPYC).", "relaxation of the likeliest forms by B3LYP-D4 in C-PCM water, in PySCF, 5 runs (13 to 19 atoms): 118 to 466 s each on 8 vCPUs (AMD EPYC, Intel Xeon).", "a search by a learned potential (OrbMol-v2, with a cheap continuum), with single points and forces by B3LYP-D4 in C-PCM water in PySCF (19 atoms): 189 s on 8 vCPUs (AMD EPYC).", "relaxation of the likeliest forms by B3LYP-D4 in C-PCM water, in PySCF, 2 runs (3 to 6 atoms): 17 to 89 s each on 4 vCPUs (AMD EPYC, Intel Xeon).", "vibrations by B3LYP-D4 in C-PCM water, in PySCF, 3 runs (3 to 13 atoms): 5 to 442 s each on 4 vCPUs (AMD EPYC).", "def2-TZVPD single points in PySCF, in four functionals in SMD water, and in ωB97M-V also in C-PCM and a vacuum, 12 runs (3 to 19 atoms): 11 to 528 s each on 4 vCPUs (AMD EPYC, Intel Xeon).", "vibrations by B3LYP-D4 in C-PCM water, in PySCF, 5 runs (13 to 19 atoms): 157 to 443 s each on 16 vCPUs (AMD EPYC, Intel Xeon).", "a search of outer waters by a learned potential (OrbMol-v2, with a cheap continuum), 13 runs (42 to 55 atoms): 477 to 1,226 s each on 32 vCPUs (AMD EPYC, Intel Xeon).", "relaxation with outer waters by B3LYP-D4 in C-PCM water, in PySCF, 13 runs (42 to 55 atoms): 406 to 1,406 s each on 16 vCPUs (AMD EPYC).", "def2-TZVPD single points in PySCF, in three functionals in SMD water, 12 runs (42 to 55 atoms): 458 to 1,180 s each on 16 vCPUs (AMD EPYC, Intel Xeon).", "vibrations with outer waters by B3LYP-D4 in C-PCM water, in PySCF, 15 runs (42 to 52 atoms): 1,207 to 1,856 s each on 32 vCPUs (AMD EPYC, Intel Xeon).", "a search by a learned potential (OrbMol-v2, with a cheap continuum), with single points by B3LYP-D4 in C-PCM water in PySCF (16 atoms): 121 s on 16 vCPUs (Intel Xeon).", "a search by a learned potential (OrbMol-v2, with a cheap continuum), with single points and forces by B3LYP-D4 in C-PCM water in PySCF, 2 runs (19 atoms): 211 to 287 s each on 16 vCPUs (AMD EPYC, Intel Xeon).", "a search for forms with more bound waters by a learned potential (OrbMol-v2, with a cheap continuum), with single points by B3LYP-D4 in C-PCM water in PySCF (19 atoms): 48 s on 8 vCPUs (AMD EPYC).", "def2-TZVPD single points in PySCF, in three functionals in SMD water (55 atoms): 670 s on 32 vCPUs (AMD EPYC)."]}